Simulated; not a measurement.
{"formula": "InGaN2", "space_group": "Pmc2_1", "property": "phonon-limited carrier mobility", "of": {"carriers": "electrons"}, "method": {"name": "Iterated Boltzmann equation with all phonons and electron–phonon matrix elements in PBEsol at the structure given, dipoles and quadrupoles included, on bands that our own script fitted to HSE06's, without spin–orbit coupling", "program": "ABINIT 10.8.3, and our DFT code for HSE06's bands", "known_error": "It leaves out defects, dopants and two-phonon scattering, and in our tests on ten mobilities it gave 0.7 to 3.2 times the measured value, and typically 1.7 times."}, "notes": ["The mobility is the ordered model's. Order can split the bands' edges, and scattering by disorder is left out, so the disordered alloy's may be several times lower.", "The conductivity mass is the harmonic mean over three axes.", "Values without an axis are means over directions.", "The acoustic phonons' share is that of the resistivity's mean over directions, on the coarser mesh of wavevectors."], "caution": "Some of these results are doubtful; see the notes after them.", "structure": {"cell": {"a": 3.344, "b": 5.855, "c": 5.452}, "sites": [["In", "2a", 0, 0.1736, 0], ["Ga", "2b", 0.5, 0.3394, 0.499], ["N", "2a", 0, 0.1838, 0.6014], ["N", "2b", 0.5, 0.3573, 0.1423]], "relaxed_in": "r²SCAN", "starting_structure": "an ordered model of a disordered alloy, made by putting other elements into a structure from the Materials Project or the Crystallography Open Database and relaxing it with the learned potential PET-OMat"}, "values": {"drift_mobility_300K_cm2_per_V_s": 2600, "drift_mobility_by_axis_300K_cm2_per_V_s": {"a": 2900, "b": 2700, "c": 2200}, "weighted_mobility_300K_cm2_per_V_s": 130, "diffusion_coefficient_300K_cm2_per_s": 67, "momentum_relaxation_time_300K_fs": 220, "acoustic_branches_share_of_resistance_to_nearest_5_percent": 20, "conductivity_mass_300K_in_electron_masses": 0.14, "conductivity_mass_by_axis_300K_in_electron_masses": {"a": 0.14, "b": 0.15, "c": 0.14}, "density_of_states_mass_of_all_valleys_300K_in_electron_masses": 0.14, "effective_density_of_states_300K_1e19_per_cm3": 0.13, "modelled_seebeck_coefficient_at_1e18_per_cm3_300K_microvolt_per_K": -210, "modelled_highest_power_factor_300K_microwatt_per_cm_K2": 17, "electronic_permittivity": 6.2, "static_permittivity": 11.4, "highest_phonon_energy_meV": 85}, "ground_state": {"method": "r²SCAN", "program": "our DFT code", "energy_above_hull_meV_per_atom": 33, "magnetic_order": "none"}, "notes_on_the_results": {"notes": ["The electrons lie in one valley at Γ.", "The permittivities are PBEsol's, with its gap widened by 1.07 eV, as much as HSE06 widens it between PBEsol's edges. 1/ε∞ − 1/ε₀, together with the polar phonons' energy, sets how strongly those of long wavelength scatter. At shorter wavelengths the scattering keeps more of PBEsol's own screening.", "The Seebeck coefficient and the power factor are from a model with these carriers alone, in which the conductivity is a power of the energy, fitted to the Boltzmann equation's solution. The power factor is the highest within the doping that the model covers, at about 2 × 10¹⁸ per cm³. The model leaves out scattering by dopants, screening by their carriers, and phonon drag. In our tests on 19 samples of seven crystals, within the doping that it covers, the model gave 0.3 to 1.4 times the measured Seebeck coefficients, and typically 0.8 times. It gave 1.2 to 6 times four measured power factors. With a third as many wavevectors the power factor is 22% higher.", "With PBEsol's own bands (conductivity mass 0.086 mₑ) and electronic permittivity (7.4), the mobility would be about 2.2 times as high. With a third as many wavevectors for the carriers, the mobility is 14% higher, so a finer mesh would probably lower it further. That is for the mean. The coarser mesh gives 3,300 along a, 3,000 along b and 2,600 along c.", "PBEsol's direct gap at the edge is only 0.52 eV, so it mixes the valence and conduction states too much, which tends to make the mobility too high.", "The remaining notes are on the crystal's structure and ground state.", "At its size, the gap in r²SCAN is typically 20 to 40% too narrow, by our tests, and can be under half the real one."]}, "run_times": {"this_property": ["ABINIT, PBEsol search for band valleys with its ground state (8 atoms): 5.7 min on 32 vCPUs (Intel Xeon).", "ABINIT, PBEsol DFPT electron–phonon coupling with its ground state and iterative Boltzmann mobilities (8 atoms, 45-point q-mesh, k-meshes up to 116×64×72 near the band edge): 4.1 h on 60 vCPUs (AMD EPYC)."]}}